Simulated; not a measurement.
{"formula": "C4H12AgNSe5", "space_group": "Cc", "property": "barrier to an ion's migration", "of": {"ion": "Ag", "charge": 1, "mechanism": "vacancy", "path": "the easiest"}, "method": {"name": "HSE06 in a supercell, on paths from nudged elastic bands in the learned potential PET-MAD", "program": "The DFT code, with UPET 0.3.1 and ASE 3.30 for the paths", "known_error": "In our tests on 21 barriers of charged defects in insulators, nearly all of them vacancies, HSE06 missed the measured one by 0.16 eV on average and was too low in 17, where r²SCAN missed by 0.13 eV."}, "notes": ["The barrier is the least energy, above the lowest form of one isolated vacancy, at which the hops that were found join into an endless path. The energy to make the vacancy, its binding to other defects, and zero-point motion are left out.", "The supercell has 92 atoms and repeats every 11.1 Å, with the crystal's lattice held. The vacancy is made by removing Ag⁺, against a uniform background charge, so no polaron goes with it. The lattice is r²SCAN+rVV10's, and HSE06's own could give another barrier. Nothing is added to HSE06 for the dispersion forces that the ground state's method has. The potential has no notion of charge, so its own energies may be those of another charge.", "The potential's own figures and the size corrections come from structures that the learned potential PET-MAD relaxed and DFT didn't. The potential was trained on r²SCAN, and has no notion of charge.", "Each energy has its own size correction, for the strain between the defect and its periodic copies, which the potential finds in a cell of 276 atoms.", "HSE06 samples the supercell's whole zone with one special k-point.", "The search follows a limited number of forms and hops, and can miss a lower path.", "Fixed settings of the search for hops, unless a run says otherwise: BFGS relaxes the defect's forms to 0.015 eV/Å or for 150 steps, whichever comes first. Each hop is first relaxed halfway along, in up to 5 of the roomiest ways past the atoms in between. Only hops that may bear on a barrier, and a few more, get a band, by one of those ways. Another way gets one only if its middle lies below that band's top, so a lower way can be missed. A band starts with 5 to 9 images between its ends, and has springs of 1 eV/Å² and the improved tangent. FIRE moves it to 0.3 eV/Å or for 25 steps, and then, with its top image climbing and looser limits for the others, to 0.04 eV/Å or for 80 steps. A band that passes a resting place is split there. A top image that hasn't settled is then moved on its own, by BFGS. A hop is given up if its ends relax to other places, if over 0.12 eV/Å is left on its top image, or if an atom jumps over 2.2 Å between images. In a larger cell BFGS relaxes each form and saddle to 0.01 eV/Å or for 110 steps, with a saddle kept from moving along its unstable mode, or along its band if none is found. It counts as lost there if its fastest atom's distance to one of its 4 nearest neighbours changes by over 0.3 Å. Any band still running 120 minutes into the search is stopped, and so is any relaxation at 180 minutes.", "Fixed settings of the denser bands in PET-MAD: up to 12 hops that still have no saddle, and may decide the easiest path or the barrier that was asked for, get such bands from two starts, and keep the lower. Those have 7 to 35 images between their ends, whatever number the run has set, and springs of 5 eV/Å². FIRE moves them whole for up to 250 steps, and only then do their top images climb, by BFGS. They are given up 220 minutes into the search, and in this potential the search's other two limits on time are 180 minutes longer than usual.", "Fixed settings of DFT's correction of a hop: it takes up to 10 quasi-Newton steps, which start from the potential's force constants and move no atom over 0.2 Å. They end once the next is predicted to change the energy by under 0.02 eV, or 0.06 after the last that is allowed, and that change is added. A saddle whose first forces reach 0.15 eV/Å (rms) is also tested by a step off it, if any step is left. HSE06 takes its own such steps after the semilocal functional's, from that one's geometry and force constants wherever it has settled the cell.", "The remaining notes are on the crystal's structure and ground state.", "r²SCAN+rVV10 puts Cu's and Ag's filled d levels too high, so such a compound's gap is typically 0.6 to 1.1 eV too narrow, and can close."], "caution": "Some of these results are doubtful; see the notes after them.", "structure": {"cell": {"a": 11.196, "b": 18.442, "c": 7.407, "beta": 125.62}, "sites": [["Ag", "4a", -0.0115, 0.0174, -0.0124], ["C", "4a", 0.0475, 0.3138, 0.0404], ["C", "4a", 0.0638, 0.3145, 0.7261], ["C", "4a", 0.0893, 0.4275, 0.9175], ["C", "4a", 0.2827, 0.3358, 0.1015], ["N", "4a", 0.1208, 0.3481, 0.946], ["H", "4a", 0.07, 0.2558, 0.0564], ["H", "4a", 0.0858, 0.2564, 0.7512], ["H", "4a", 0.0928, 0.338, 0.2025], ["H", "4a", 0.1209, 0.3392, 0.6626], ["H", "4a", 0.1363, 0.4509, 0.0809], ["H", "4a", 0.1411, 0.4509, 0.844], ["H", "4a", 0.3018, 0.2775, 0.112], ["H", "4a", 0.3214, 0.3579, 0.2633], ["H", "4a", 0.3365, 0.3629, 0.0364], ["H", "4a", 0.4299, 0.1758, 0.4271], ["H", "4a", 0.4462, 0.1749, 0.1146], ["H", "4a", 0.4705, 0.0651, 0.3095], ["Se", "4a", 0.1714, 0.1191, 0.0222], ["Se", "4a", 0.2102, 0.1512, 0.541], ["Se", "4a", 0.223, 0.065, 0.789], ["Se", "4a", 0.3416, 0.432, 0.6363], ["Se", "4a", 0.4594, 0.3205, 0.7958]], "relaxed_in": "r²SCAN+rVV10", "starting_structure": "a calculated one from the Materials Project"}, "values": {"barrier_eV": 0.3, "path_crosses_the_crystal": "along c", "hops_calculated_in_DFT": [{"between": "two Ag sites", "length_Å": 3.76, "direction": "in the bc plane", "saddle_above_the_lowest_form_eV": 0.3}], "neighbours_of_the_moving_ion": {"at_the_limiting_saddle": "2 Se at 2.51 Å, 4 more Se at 3.32 to 3.64 Å and 2 C at 3.66 to 3.86 Å", "nearest_other_atom_there": "H at 3.07 Å", "nearest_Se_there_had_they_not_moved": "2.01 to 2.76 Å", "nearest_Se_when_it_is_on_its_lattice_site": "4 at 2.63 to 2.71 Å"}, "size_correction_in_the_barrier_eV": 0.0, "by_the_learned_potential_alone": {"barrier_eV": 0.35, "energies_along_the_limiting_hop_without_size_correction_eV": [0.01, 0.05, 0.11, 0.32, 0.35, 0.22, 0.13, 0.1, 0.0], "limiting_hop_bows_by_Å": 0.3}}, "ground_state": {"method": "r²SCAN+rVV10", "program": "dft", "energy_above_hull_meV_per_atom": 89, "magnetic_order": "none"}, "notes_on_the_results": {"notes": ["For comparison, r²SCAN+rVV10 by the DFT code puts the limiting saddle 0.33 eV above the same form of the vacancy, with the same correction for the cell's size, where HSE06 has 0.30.", "On the vacancy as r²SCAN+rVV10 had relaxed it, HSE06 found forces of 0.18 eV/Å (rms), and took 1 step, which moved atoms by up to 0.06 Å. On the saddle as r²SCAN+rVV10 had relaxed it, HSE06 found forces of 0.18 eV/Å (rms), and took 1 step, which moved atoms by up to 0.11 Å.", "To the potential this lattice is squeezed, with a mean pressure of 0.7 GPa, which can shift its own values.", "In the supercell the potential has 0.35 eV for the saddle that limits its own easiest path, and on the same structures, with no atom moved, a second potential, PET-OMat, has 0.32 eV."]}, "run_times": {"this_property": ["HSE06 single point, 6 runs: from 28 s (46 atoms, 6 k-points) to 52 s (91 atoms, 1 k-point, charged cell) on 16 vCPUs, summing to 4.2 min.", "r²SCAN+rVV10 single point, 5 runs: from 20 s (46 atoms, 6 k-points) to 26 s (91 atoms, 1 k-point, charged cell) on 4 vCPUs (AMD EPYC), summing to 2.0 min.", "The learned potential PET-MAD, relaxations and nudged elastic bands for a vacancy's hops, then single points of the smaller cell in PET-OMat (91 atoms, at least 1 path, minima and saddles relaxed again with 275 atoms): 7.5 min on 16 vCPUs (AMD EPYC).", "The learned potential PET-MAD, finite-difference Hessian to precondition DFT's steps, 2 runs (91 atoms): 76 to 85 s each on 4 vCPUs (Intel Xeon).", "Together these used 3.4 vCPU-hours."]}}